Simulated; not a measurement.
{"formula": "SrPt6Au6", "space_group": "Immm", "property": "electric field gradients and quadrupole couplings", "method": {"name": "r²SCAN", "program": "dft", "known_error": "These runs use's own PAW data, which differ from the ground state's."}, "notes": ["The gradients are for atoms at rest. Vzz is the tensor's principal value of largest size. A coupling is the size of eQVzz/h, for the isotope's tabulated quadrupole moment Q (Stone, IAEA, INDC(NDS)-0833, 2021). A site's number counts its element's sites in the structure's order.", "Spin–orbit coupling is left out, which can move the gradients at and beside Pt and Au. In our tests it moved some heavy elements' by next to nothing, and Bi's in Bi₂Se₃ by over half."], "caution": "Some of these results are doubtful; see the notes after them.", "values": {"sites": {"Sr": {"Vzz_1e21_V_per_m2": -0.58, "asymmetry": 0.2, "isotope": "87Sr", "quadrupole_coupling_size_MHz": 4.31, "highest_NQR_line_MHz": 0.716}, "Pt1": {"Vzz_1e21_V_per_m2": 11.4, "asymmetry": 0.83}, "Pt2": {"Vzz_1e21_V_per_m2": 12.5, "asymmetry": 0.79}, "Au1": {"Vzz_1e21_V_per_m2": 21.3, "asymmetry": 0.1, "Vzz_axis": "along b (along its bonds to Au and Sr)", "isotope": "197Au", "quadrupole_coupling_size_MHz": 282, "highest_NQR_line_MHz": 141}, "Au2": {"Vzz_1e21_V_per_m2": -18.1, "asymmetry": 0.13, "Vzz_axis": "along b", "isotope": "197Au", "quadrupole_coupling_size_MHz": 239, "highest_NQR_line_MHz": 120}, "Au3": {"Vzz_1e21_V_per_m2": -23.4, "asymmetry": 0.01, "Vzz_axis": "along b", "isotope": "197Au", "quadrupole_coupling_size_MHz": 310, "highest_NQR_line_MHz": 155}}}, "structure": {"cell": {"a": 5.443, "b": 9.277, "c": 9.342}, "sites": [["Sr", "2a", 0, 0, 0], ["Pt", "4h", 0, 0.2605, 0.5], ["Pt", "8k", 0.25, 0.25, 0.25], ["Au", "4g", 0, 0.3323, 0], ["Au", "4i", 0, 0, 0.346], ["Au", "4j", 0.5, 0, 0.1945]], "relaxed_in": "r²SCAN", "starting_structure": "a calculated one from the Alexandria database"}, "ground_state": {"method": "r²SCAN", "program": "dft", "energy_above_hull_meV_per_atom": 40, "magnetic_order": "none"}, "notes_on_the_results": {"notes": ["By Löwdin's projections in the DFT code, Au1's d orbitals hold 9.72 electrons, and dxy + dx²−y² − (dxz + dyz)/2 − dz² is −0.07, with z along the axis of Vzz; Au2's d orbitals hold 9.73 electrons, and dxy + dx²−y² − (dxz + dyz)/2 − dz² is +0.08, with z along the axis of Vzz; Au3's d orbitals hold 9.69 electrons, and dxy + dx²−y² − (dxz + dyz)/2 − dz² is +0.08, with z along the axis of Vzz. These counts move charge from anions to cations, so they compare only between sites with like neighbours, and to about 0.03 electron. A positive imbalance makes Vzz more positive, but uneven p orbitals, which aren't counted, often outweigh it.", "The gradient at Pt1 and Pt2 is what is left of large parts that cancel.", "The gradient at Au1, Au2 and Au3 is less sure than the known error says. Those of linear gold(I) were 11 to 38% too small, and those of square-planar gold(III) up to 1.9 mm/s off, most of all where the measured one is near zero.", "At Sr, Pt1 and Pt2, a coarser mesh of k-points may change the gradient by up to a quarter, or by 0.04 × 10²¹ V/m² where it is small.", "We haven't compared a gradient at Pt1 and Pt2 with measurement, so the known error doesn't cover it.", "Where the asymmetry is near 1, Vzz's sign and axis say little."]}, "run_times": {"this_property": ["r²SCAN single point with electric field gradients (13 atoms, 864 k-points): 3.4 min on 4 vCPUs (Intel Xeon).", "r²SCAN single point with electric field gradients on a coarser k-mesh as a check (13 atoms, 384 k-points): 78 s on 4 vCPUs (Intel Xeon).", "r²SCAN single point (13 atoms, 384 k-points): 20 s on 16 vCPUs (Intel Xeon).", "Together these used 24 vCPU-minutes."]}}